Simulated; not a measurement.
{"formula": "ZnCr2O4", "space_group": "Fd-3m", "property": "the electronic and static permittivities, Born charges and optical vibrations at Γ", "method": {"name": "the dielectric response, starting from the crystal as relaxed in r²SCAN+U (U = 1 eV on Cr)", "program": "our DFT code", "run_in": "PBEsol+U", "as_run": ["Perturbation theory here doesn't take r²SCAN+U with spin, so the crystal was relaxed again in PBEsol+U, with a U of 2.8 eV on Cr. Its cell is then 0.6% smaller, and its gap on the k-mesh is 2.73 eV."], "by_quantity": ["birefringence: PBEsol+U, of the electrons alone, at long wavelengths, on the crystal relaxed again in that, with a U of 2.8 eV on Cr; in size", "electronic permittivity, static permittivity: PBEsol+U, on the crystal relaxed again in that, with a U of 2.8 eV on Cr", "refractive index: PBEsol+U, of the electrons alone, at long wavelengths, on the crystal relaxed again in that, with a U of 2.8 eV on Cr"], "in_general": "Perturbation theory gives the electronic permittivity and Born charges, without dispersion corrections. Where it can't take the ground state's functional, the crystal is relaxed in another. Harmonic vibrations give the ions' part. Against measurements, r²SCAN's electronic permittivity was typically 5% off (HSE06's 2%), at worst 31% high or 66% low, and the top frequency 3%. Across 120 crystals, r²SCAN's static permittivity was typically 4% off below 20, and 21% above. Our DFT code gives the electrons' response and force constants. A repeat uses VASP. Our own scripts take slopes where VASP gives only forces or Berry phases, impose symmetry and sum rules, find the modes, and apply Gonze and Lee's formulas.", "caveats": ["In our tests on other crystals, without a U, PBEsol's electronic permittivity was typically 10% above measurement, and more at narrow gaps."]}, "notes": ["Our DFT code calculated the response to a field and the vibrations at Γ by perturbation theory in PBEsol+U, for the relaxed crystal, in its magnetic order and averaged over that order's domains."], "structure": {"origin_choice": 2, "cell": {"a": 8.33}, "sites": [["Zn", "8a", 0.125, 0.125, 0.125], ["Cr", "16d", 0.5, 0.5, 0.5], ["O", "32e", 0.2611, 0.2611, 0.2611]], "relaxed_in": "r²SCAN+U (U = 1 eV on Cr)", "starting_structure": "a measured one from the Crystallography Open Database"}, "values": {"electronic_permittivity": 5.23, "static_permittivity": 9.9, "refractive_index": 2.287, "birefringence": 0, "lowest_optical_vibration_at_Γ_in_cm⁻¹": 178, "highest_vibration_at_Γ_without_the_longitudinal_shift_in_cm⁻¹": 665, "highest_vibration_at_Γ_with_the_longitudinal_shift_in_cm⁻¹": 686}, "notes_on_the_results": {"notes": ["Perturbation theory here doesn't take r²SCAN+U with spin, so the crystal was relaxed again in PBEsol+U, with a U of 2.8 eV on Cr. Its cell is then 0.6% smaller, and its gap on the k-mesh is 2.73 eV. In our tests on other crystals, without a U, PBEsol's electronic permittivity was typically 10% above measurement, and more at narrow gaps.", "Electronic permittivity ε∞, with the ions held: 5.23. Well below the gap and above the vibrations, the mean gives a refractive index of 2.287.", "Born charges in e, as means over directions: Zn +2.30, Cr +2.89 (principal values +2.29, +2.29 and +4.10), O −2.02.", "Static permittivity, with the ions free and the cell held: 9.85. Of the 4.62 that the ions add to the mean, 2.98 comes from the vibration at 495 cm⁻¹ (kinetic energy 66% O and 34% Cr), 0.79 from that at 181 cm⁻¹ (56% Zn, 29% Cr and 14% O) and 0.55 from that at 601 cm⁻¹ (77% O and 23% Cr). The polar vibrations' mean frequency, weighted by what each adds and taken over inverse squares, is 339 cm⁻¹.", "Optical vibrations at Γ, without the longitudinal shift, in cm⁻¹: 178 (×3), 181* (×3), 203 (×3), 307 (×2), 355* (×3), 432 (×3), 444, 450 (×2), 463 (×3), 480 (×2), 495* (×3), 498 (×3), 588 (×3), 601* (×3), 640, 665. Those marked * are infrared-active. The lowest one's kinetic energy is 95% Zn, and the highest one's 100% O. With the field that a long polar wave brings, the highest frequency in any direction is 686 cm⁻¹, and that vibration's kinetic energy is 72% O and 26% Cr."]}, "run_times": {"this_calculation": ["Our DFT code, PBEsol+U single point, 2 runs (28 atoms, spin-polarised): 34 s (36 k-points) and 80 s (150 k-points) on 4 vCPUs (Intel Xeon).", "Our DFT code, PBEsol+U relaxation (28 atoms, 36 k-points, spin-polarised, 4 steps): 97 s on 16 vCPUs (Intel Xeon).", "Our DFT code, PBEsol+U single point with band energies, 3 runs (28 atoms, 150 k-points, spin-polarised): from 28 s (bands at 34 k-points) to 99 s (bands at 19 k-points) on 16 vCPUs, summing to 3.2 min.", "Our DFT code, PBEsol+U DFPT Γ-point phonons, permittivity and Born charges with their ground state (28 atoms, 64 k-points, spin-polarised): 37 min on 16 vCPUs (Intel Xeon).", "Together these used 11 vCPU-hours."]}}